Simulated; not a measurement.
{"formula": "La2Zn3Al6", "space_group": "P-62m", "property": "relaxed structure and formation energy", "method": {"name": "r²SCAN", "program": "dft", "known_error": "On alloys and other crystals with few anions or none in our tests, it missed measured formation enthalpies by 0.05 eV per atom and volumes by 1.5% on average. Its competing phases and elements may have used any of our builds. Put on one zero, their energies agreed within 0.13 meV per atom in nine of ten, but about one magnetic run in fifty ended in another state."}, "notes": ["A learned potential took the relaxation's first steps, and DFT finished it. No distortion of lower symmetry was looked for, except any that an order of spins or orbitals brings, so the crystal may be unstable against one.", "The hull is built from a list of measured and predicted phases of these elements, in the same method. Most of those were relaxed by a learned potential and then loosely by DFT, which in a few left the potential's cell as it was.", "The states at the Fermi level are averaged over about 0.1 eV.", "A label such as Al1 counts that element's sites, in the structure's order.", "The formation energy is relative to double hcp La, hcp Zn and fcc Al.", "Our list of phases has no other structure of this formula, so none was compared."], "structure": {"cell": {"a": 7.781, "c": 4.235}, "sites": [["La", "2c", "1/3", "2/3", 0], ["Zn", "3g", 0.3686, 0, 0.5], ["Al", "3f", 0.1935, 0, 0], ["Al", "3g", 0.6975, 0, 0.5]], "relaxed_in": "r²SCAN", "before_relaxation": {"source": "a calculated one from the Alexandria database", "space_group": "P-62m", "cell": {"a": 7.797, "c": 4.263}, "sites": [["La", "2c", "1/3", "2/3", 0], ["Zn", "3g", 0.3705, 0, 0.5], ["Al", "3f", 0.1941, 0, 0], ["Al", "3g", 0.6988, 0, 0.5]]}}, "values": {"formation_energy_eV_per_atom": -0.417, "energy_above_hull_meV_per_atom": 28, "cohesive_energy_eV_per_atom": 3.49, "band_gap_eV": 0.0, "states_at_fermi_level_per_eV_per_atom": 0.26, "unenhanced_sommerfeld_coefficient_mJ_per_K2_per_mol_of_atoms": 0.62, "density_g_per_cm3": 4.75, "volume_Å3_per_atom": 20.19, "magnetic_order": "none", "dimensions_of_bonding": 3, "is_polar": false, "nearest_neighbours_Å": {"Zn–Al": 2.52, "La–Zn": 3.25}, "neighbours": {"La": "6 Zn at 3.25 Å and 9 Al (3 at 3.28 and 6 at 3.45 Å)", "Zn": "5 Al (2 at 2.52, 1 at 2.56 and 2 at 2.65 Å) and 4 La at 3.25 Å", "Al1": "2 Zn at 2.52 Å, 6 Al (2 at 2.61 and 4 at 2.96 Å) and 2 La at 3.28 Å", "Al2": "3 Zn (1 at 2.56 and 2 at 2.65 Å), 4 Al at 2.96 Å and 4 La at 3.45 Å"}, "lowest_mixture_of_other_formulas": [{"formula": "LaZnAl3", "space_group": "I4mm", "share_of_atoms": 0.455, "formation_energy_eV_per_atom": -0.472, "structure_is_from": "Alexandria"}, {"formula": "LaZn2Al2", "space_group": "I4/mmm", "share_of_atoms": 0.455, "formation_energy_eV_per_atom": -0.507, "structure_is_from": "the Materials Project"}, {"formula": "Al", "share_of_atoms": 0.091}], "energy_above_that_mixture_meV_per_atom": 28}, "notes_on_the_results": {"notes": ["The relaxed crystal is itself among the listed phases, one from Alexandria.", "No lower state came from starting with parallel or opposed spins.", "Its electrons could fill whole bands, but these overlap the next by at least 1.01 eV."]}, "run_times": {"relaxation_and_ground_state": ["The learned potential PET-MAD, first guess at the structure, which DFT may not use (11 atoms): 21 s on 4 vCPUs (AMD EPYC).", "r²SCAN single point, 9 runs (11 atoms): from 10 s (225 k-points, light settings) to 19 s (225 k-points, spin-polarised, light settings) on 4 vCPUs (AMD EPYC), summing to 2.3 min.", "r²SCAN single point, 3 runs (22 atoms, spin-polarised, light settings): from 9 s (5×5×5 k-mesh) to 16 s (162 k-points) on 16 vCPUs, summing to 35 s.", "r²SCAN relaxation (11 atoms, 225 k-points, 5 steps): 9 s on 16 vCPUs (AMD EPYC).", "r²SCAN single point with band energies (11 atoms, 225 k-points, bands at 120 k-points): 7 s on 16 vCPUs (AMD EPYC).", "Together these used 24 vCPU-minutes."]}}